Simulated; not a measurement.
{"film": "amorphous InGaZnO₄", "defect": "one added H", "method": "Plane-wave PAW DFT in VASP 6.6.1, with the potentials In_d, Ga_d_GW, Zn, O and H, at 450 eV, in a periodic amorphous cell of about 72 metal atoms, made self-consistent at the one k-point (¼, ¼, ¼). Each run begins with a rough one in PBEsol, which in a charged cell gives a BRMIX warning, as it starts from neutral atoms. Every run is a single point at a structure that r²SCAN relaxed in our DFT code, in a cell that a learned potential had quenched. A defect's structure is a minimum from a search about one site. It needn't be the lowest there, nor its charge the stable one. The cell has one defect for about 100 O, and a uniform background cancels any charge. Its O are matched to the perfect film's by the least movement, which also names any vacant site, and a distance from the defect is from the nearest of that site and its H. r²SCAN and LAK are meta-GGAs, and HSE06 is a screened hybrid. A shift is a core electron's binding energy, as XPS sees it, less its element's mean in the perfect cell. An initial-state shift has no hole, and is that of the depth of r²SCAN's 1s level, for the metals too. A shift with the hole comes from the cost in total energy of taking an electron from one atom's O 1s, In 3d, Ga 2p or Zn 2p shell and out of the cell, while the valence electrons relax, without spin, and the atoms and the other core electrons are held. That cost less the 1s level's depth is set against its mean over eight O, or two atoms of that metal, drawn at random from the perfect cell, and the difference is added to the initial-state shift. A defect's cell is aligned with the perfect one on the levels of the half of the atoms that lie furthest from the defect. The atoms described are any hydroxyl's O, the nearest metal to any H on metal and, where electrons are trapped, the nearby metal or pair of metals whose spheres gain most s electrons in r²SCAN. Beside an H, those must also match the metals that hold the electrons in our DFT code. If that leaves no O or no metal, the most changed one is added, which is that within 4 Å whose 1s level the defect moves most, up or down. In, Ga and Zn count as bonded to O within 2.65, 2.35 and 2.5 Å, and to H within 2.45, 2.2 and 2.25, and H to O within 1.3.", "film's_making": "The film is modelled by 8 cubic, periodic and stoichiometric cells of 168 atoms, with no surface and no hydrogen of their own. A learned potential cooled each from a melt, at 10 K/ps from 1,900 to 700 K, at no pressure. r²SCAN relaxed the cells to zero pressure, though a cube keeps a shear stress of about 1 GPa, and aged them: it put a vacancy (neutral, and +2) or a proton at each O, or a hydride beside each metal atom, relaxed, undid that and relaxed again, and kept any form that was over 0.04 eV lower with no O–O or metal–metal bond. A wider search can still find lower ones. A sputtered or ALD film isn't made so, and its structure may differ.", "known_errors": "An initial-state shift can have the wrong sign beside a defect: in our first 450 or so defects, r²SCAN's hole added 0.4 to 1.0 eV at a hydroxyl, and took 0.3 to 1.0 eV from a metal with trapped electrons, 0.2 ± 0.1 from a hydride's metal and 0.1 ± 0.2 from an O beside a vacancy. Beside a charged defect that was alone, with no free carriers, the shifts would be roughly 0.2 eV higher for each positive charge and lower for each negative one, which can be 100% of them, and that isn't added. The few drawn atoms leave the zero of the shifts with a hole unsure by about 0.04 eV, or 8% of a shift of 0.5 eV. In five defects' cells, a cutoff of 600 eV or four k-points moved r²SCAN's shifts by at most 0.01 eV, or 2% of their mean size. Between gases, such shifts were within about 5% of those of PySCF with all electrons, though each metal had only two or three gases. No larger cell was tried, and no second code has repeated a film.", "lab_check": "Against hydroxyls' measured O 1s shifts in eight crystalline hydroxides and oxyhydroxides, r²SCAN's were 14% (0.16 eV) off on average, mostly too small, which passes our bar of 25%. LAK's and HSE06's were 12% off. In amorphous InGaZnO₄, ZnGa₂O₄ and ZnAl₂O₄, seven separations of O 1s from a metal's line, less the same in that metal's own oxide, were 92% (0.23 eV) off in r²SCAN, which misses that bar, though the sources themselves scatter by 0.1 to 0.3 eV. The shifts of metal–metal bonds in GaSe and InSe had the right sign and were 33% too small, but are too few for a test. No shift at a vacancy or a hydride was checked.", "series": "XPS shifts: added H atoms in amorphous InGaZnO₄", "cell": {"name": "cell 6, site 161", "atoms_with_no_defect": "In24 Ga24 Zn24 O96", "side_Å": 12.75, "film's_density_g/cm³": 5.84}, "charge": "−1", "hydrogen_is": "a hydroxyl", "atoms_within_4_Å_of_the_defect_or_described_below,_by_their_numbers_in_this_cell,_xyz_in_Å": "H 168: 0.00 0.00 0.00; O 90: -0.13 -0.71 -0.66; O 101: -0.33 1.20 1.43; Ga 31: -0.73 -2.10 0.49; Ga 30: -0.03 2.39 0.07; Ga 42: 0.30 -0.09 2.64; Zn 53: -2.13 0.32 -1.59; O 103: -1.07 -1.28 2.10; O 145: 1.50 2.05 -0.92; Zn 50: 1.62 -1.29 -1.76; O 110: -1.69 2.12 -0.70; Zn 64: -2.57 1.56 1.15; O 97: 3.01 -1.09 -0.48; O 104: 0.79 -3.08 0.66; O 161: 1.92 -1.09 2.64; O 141: 1.26 -0.18 -3.30; O 136: -1.66 -0.98 -3.06; In 4: 3.43 1.09 -0.34; O 92: -2.28 -3.06 0.08; Ga 28: 2.67 -2.53 1.05; In 6: -3.75 -1.24 -0.13", "about_this_form": ["This form is a minimum in r²SCAN, but not in HSE06. Relaxing it in HSE06 in our DFT code led to another structure, with a move of 0.7 Å and a formation energy about 0.1 eV lower. All values here, HSE06's included, are at r²SCAN's structure.", "In r²SCAN this form's highest filled level lies over the conduction edge or within 0.3 eV of it, so in a larger cell the band may take its electrons.", "Its H is bonded as at charge +1, and metals nearby trap the two further electrons. Except in Ga-rich films with no In, such forms nearly always lie over their site's form at +1 in HSE06, even with the Fermi level at the conduction edge.", "The film doesn't go back once this defect is undone, so its changes include a lasting rearrangement."], "atoms": [{"line": "O 1s of atom 90", "is": "a hydroxyl's O", "neighbours_(and_how_many_O_each_metal_has)": "Ga at 1.89 Å (4 O), Zn at 2.14 Å (4 O), Zn at 2.43 Å (4 O); H at 0.980 Å", "from_the_defect_Å": 0.98, "in_the_perfect_film": "Ga at 1.85 Å (4 O), Zn at 1.97 Å (5 O), In at 2.15 Å (5 O), Zn at 2.22 Å (5 O)", "moved_from_there_Å": 1.95, "initial-state_shift_in_r²SCAN_eV": 0.96, "of_which_the_change_from_the_perfect_film_eV": 1.02, "shift_with_the_hole_eV": {"r²SCAN": 1.5, "LAK": 1.62, "HSE06": 1.49}}, {"line": "In 3d of atom 6", "is": "a metal with a share of the trapped electrons", "neighbours": "O at 2.15, 2.17, 2.27 and 2.35 Å; nearest metal Zn at 2.69 Å", "from_the_defect_Å": 3.96, "in_the_perfect_film": "O at 2.06, 2.10, 2.15, 2.17 and 2.27 Å; nearest metal Ga at 3.03 Å", "moved_from_there_Å": 0.24, "s_electrons_gained_in_r²SCAN": 0.17, "initial-state_shift_in_r²SCAN_eV": 0.31, "of_which_the_change_from_the_perfect_film_eV": -0.04, "shift_with_the_hole_eV": {"r²SCAN": -0.35, "LAK": -0.38, "HSE06": -0.44}}, {"line": "Zn 2p of atom 53", "is": "a metal with a share of the trapped electrons", "neighbours": "O at 2.02, 2.05, 2.11 and 2.43 Å; nearest metal In at 2.69 Å", "from_the_defect_Å": 2.67, "in_the_perfect_film": "O at 1.97, 2.01, 2.07, 2.07 and 2.24 Å; nearest metal Zn at 2.93 Å", "moved_from_there_Å": 0.67, "s_electrons_gained_in_r²SCAN": 0.07, "initial-state_shift_in_r²SCAN_eV": 0.64, "of_which_the_change_from_the_perfect_film_eV": 0.87, "shift_with_the_hole_eV": {"r²SCAN": -0.05, "LAK": -0.1, "HSE06": -0.1}}], "other_atoms_within_4_Å": {"columns": "the atom (and its neighbours), its distance from the defect in Å, its initial-state shift in r²SCAN, and the change in that from the perfect film, in eV", "rows": ["O 101 (Ga2Zn) 1.90 0.25 0.23", "Ga 31 (4 O) 2.27 0.29 0.12", "Ga 30 (4 O) 2.39 0.45 0.29", "Ga 42 (4 O) 2.66 0.31 0.20", "O 103 (Ga2Zn) 2.68 0.18 0.19", "O 145 (In3Ga) 2.70 0.53 0.16", "Zn 50 (4 O) 2.71 -0.21 -0.26", "O 110 (InGaZn2) 2.80 0.50 0.36", "Zn 64 (5 O) 3.22 0.56 0.47", "O 97 (InGa2Zn) 3.24 0.62 0.14", "O 104 (Ga2Zn2) 3.25 -0.10 -0.35", "O 161 (InGa3) 3.44 0.44 -0.01", "O 141 (InGaZn, was InGaZn2) 3.54 -0.09 -0.32", "O 136 (Ga2Zn2) 3.61 0.44 0.44", "In 4 (6 O) 3.62 -0.09 0.21", "O 92 (In2GaZn) 3.81 0.81 0.04", "Ga 28 (6 O) 3.82 0.06 -0.09"]}, "initial-state_shifts_in_r²SCAN_of_the_cell's_95_O_other_than_a_hydroxyl's": {"mean_change_from_the_perfect_film_of_the_10_within_4_Å_eV": 0.09, "greatest_eV": {"here": 0.83, "at_the_same_sites_in_the_perfect_film": 0.78}, "number_over_+0.8_eV": {"here": 2, "at_the_same_sites_in_the_perfect_film": 0}}, "rough_addition_to_the_shifts_beside_the_defect_if_it_were_alone,_with_no_background_or_free_carriers,_as_a_point_charge_in_the_film's_calculated_static_permittivity_eV": -0.2, "mean_seconds_for_one_hole_on_16_vCPUs,_with_the_last_two_starting_from_r²SCAN's_orbitals": {"the start in PBEsol": 248, "r²SCAN": 428, "LAK": 524, "HSE06": 2567}, "run_times": ["r²SCAN ground state, with core levels and field gradients, in VASP, 2 runs (168 to 169 atoms): 497 to 729 s each on 16 vCPUs (AMD EPYC, Intel Xeon).", "single points with a core hole in r²SCAN, then LAK, then HSE06, in VASP, 3 runs (169 atoms): 2,784 to 4,970 s each on 16 vCPUs (AMD EPYC, Intel Xeon).", "LAK ground state, with core levels and field gradients, in VASP (169 atoms): 799 s on 16 vCPUs (Intel Xeon).", "HSE06 ground state, with core levels and field gradients, in VASP (169 atoms): 2,825 s on 16 vCPUs (Intel Xeon)."]}